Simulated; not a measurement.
{"formula": "CuNi2Fe3(PO4)6", "space_group": "R3", "property": "magnetic ground state among collinear orders", "method": {"name": "r²SCAN+U (U = 2.4 eV on Ni and 2.5 eV on Fe)", "program": "dft", "known_error": "On oxides and halides with a U in our tests, it told rightly whether a magnet has a net moment or is an antiferromagnet in 158 of 184, missed measured ordered moments by 0.3 μB on average, and gave an order to 10 of 11 that really have none. Its competing phases and elements may have used any of our builds. Put on one zero, their energies agreed within 0.13 meV per atom in nine of ten, but about one magnetic run in fifty ended in another state."}, "notes": ["The moments are spins alone, and a site's is that within a sphere whose radius is about 0.4 of its atom's shortest bond.", "A label such as Ni1 counts that element's sites, in the structure's order.", "The polarisation is averaged over about 0.1 eV.", "Moments that are too large can reverse the polarisation's sign, as they do in iron.", "r²SCAN binds monovalent Cu in oxides too weakly against divalent Cu and the metal, by about 0.1 eV for each Cu atom in our test against measurement. So it makes Cu₂O unstable against CuO and Cu, though the real one is stable."], "caution": "Some of these results are doubtful; see the notes after them.", "values": {"magnetic_order": "ferrimagnetic", "kind_of_order_is_decided_in_this_method": true, "net_moment_μB_per_formula_unit": 15.12, "magnetisation_T": 0.41, "site_moments_μB": {"Cu": -1.09, "Ni1": 1.74, "Ni2": 1.73, "Fe1": 3.89, "Fe2": 3.87, "Fe3": 3.89, "O1": -0.17, "O2": 0.03, "O4": -0.09, "O5": 0.04, "O6": 0.04, "O7": 0.04, "O8": 0.03}, "spin_polarisation_at_fermi_level_percent": 75, "list_of_orders": [{"order": "the ground state's order (spins opposed in all of the Cu–Ni1 pairs at 2.87 Å, none of the Fe1–Ni1 pairs at 2.93 Å, none of the Fe2–Ni2 pairs at 2.94 Å, none of the Fe1–Fe2 pairs at 4.31 Å and all of the Cu–Fe3 pairs at 4.35 Å)", "energy_meV_per_magnetic_atom": -11.3}, {"order": "spins opposed in none of the Cu–Ni1 pairs at 2.87 Å, all of the Fe1–Ni1 pairs at 2.93 Å, none of the Fe2–Ni2 pairs at 2.94 Å, none of the Fe1–Fe2 pairs at 4.31 Å and all of the Cu–Fe3 pairs at 4.35 Å", "energy_meV_per_magnetic_atom": -3.8}, {"order": "spins opposed in all of the Cu–Ni1 pairs at 2.87 Å, all of the Fe1–Ni1 pairs at 2.93 Å, none of the Fe2–Ni2 pairs at 2.94 Å, all of the Fe1–Fe2 pairs at 4.31 Å and all of the Cu–Fe3 pairs at 4.35 Å", "energy_meV_per_magnetic_atom": -3.2}, {"order": "parallel spins", "energy_meV_per_magnetic_atom": 0}, {"order": "Cu and Ni opposed to Fe (spins opposed in none of the Cu–Ni1 pairs at 2.87 Å, all of the Fe1–Ni1 pairs at 2.93 Å, all of the Fe2–Ni2 pairs at 2.94 Å, none of the Fe1–Fe2 pairs at 4.31 Å and all of the Cu–Fe3 pairs at 4.35 Å)", "energy_meV_per_magnetic_atom": 7.9}, {"order": "Cu and Fe opposed to Ni (spins opposed in all of the Cu–Ni1 pairs at 2.87 Å, all of the Fe1–Ni1 pairs at 2.93 Å, all of the Fe2–Ni2 pairs at 2.94 Å, none of the Fe1–Fe2 pairs at 4.31 Å and none of the Cu–Fe3 pairs at 4.35 Å)", "energy_meV_per_magnetic_atom": 12.9}]}, "structure": {"cell": {"a": 8.515, "c": 20.306}, "sites": [["Cu", "3a", 0, 0, 0.0034], ["Ni", "3a", 0, 0, 0.1445], ["Ni", "3a", 0, 0, 0.6447], ["Fe", "3a", 0, 0, 0.2879], ["Fe", "3a", 0, 0, 0.5003], ["Fe", "3a", 0, 0, 0.7883], ["P", "9b", 0.037, 0.6675, 0.0605], ["P", "9b", 0.0391, 0.3719, 0.562], ["O", "9b", 0.0066, 0.2024, 0.9583], ["O", "9b", 0.0096, 0.8081, 0.4557], ["O", "9b", 0.0186, 0.1814, 0.5706], ["O", "9b", 0.0197, 0.8384, 0.0706], ["O", "9b", 0.1384, 0.6718, 0.9985], ["O", "9b", 0.1431, 0.4663, 0.5001], ["O", "9b", 0.1663, 0.6784, 0.3851], ["O", "9b", 0.1672, 0.485, 0.8854]], "relaxed_in": "r²SCAN+U (U = 2.4 eV on Ni and 2.5 eV on Fe)", "starting_structure": "a calculated one from the Alexandria database"}, "ground_state": {"method": "r²SCAN+U", "program": "dft", "energy_above_hull_meV_per_atom": 90}, "notes_on_the_results": {"notes": ["By their coarse meshes of k-points, the list's energies can be several meV off.", "Spins are opposed in all of the Cu–Ni1 pairs at 2.87 Å and in none of the Fe1–Ni1 pairs at 2.91 Å.", "This is the lowest state found from 49 collinear starts. The list's distances and energies, per Cu or Ni or Fe atom, are from rougher runs with fewer k-points, on the structure relaxed from parallel spins. With the two compared states relaxed and with the full k-points, this state lies 15.1 meV per Cu or Ni or Fe atom below parallel spins. The list leaves out further states, from −3.0 up.", "The electrons with a U may settle in several states, and this is the lowest that a search found in this cell.", "The ground state's Fermi level lies about 0.2 eV below a gap of about 0.9 eV, with 2 holes between them for every 36 atoms. The minority spin has a gap of 2.56 eV, with the Fermi level within 0.05 eV of its lower edge.", "The crystal comes out as a metal with its U, which suits insulators: a U favours moments, and an order of charges or orbitals that would open a gap can be missed."]}}